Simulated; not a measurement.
{"series": "Ir through openings in monolayer GaSe", "what_changes": "the opening", "about": "These values are gathered from the members' own records, and the series may have further members that aren't given here. A pair of members is compared in the methods that have both. The methods disagree on it if two put it in opposite orders, each by more than any stated margin, and it's otherwise too close to tell if one is within that margin. Signs are counted likewise. A percentage is null where the mean size is within the margin. Agreement between methods doesn't show that they're right.", "quantities": [{"quantity": "the barrier for one neutral atom to pass through, from where it lands on the upper face (0 where it falls into the opening; a low one can hide a deep trap, as it leaves out the energy to get away), in eV", "methods_and_checks": ["Plane-wave PAW DFT in our DFT code, on a neutral, free-standing sheet. r²SCAN+rVV10 (in TaS₂ and NbS₂, rev-vdW-DF2) relaxed the minima and paths, which the learned potential PET-MAD-S 1.6 proposed, and the other functionals are single points at its structures. The barriers are unchecked, as we found no measured one for a metal's passage through a known opening. Against related measurements, mostly on supported sheets or bulk crystals, r²SCAN+rVV10 missed two of our marks. Taking a top under the free atom's energy plus 0.3 eV as passable, it gave 4 of 5 reported outcomes (3 of them inferred with DFT's help), but not the only one that was blocked, Au at bilayer silica. For K on graphene it gave a binding 46% (0.46 eV) stronger, and a height just over 7% lower, than those on graphite, against marks of 25% and 7%. It met our marks on 6 bond lengths in graphene's holes (1.2% off on average; 4 are EXAFS fits of N-doped carbon powders) and on adatoms' sites and magnetism (5 of 6 right, but not Co's site). The search can miss a lower path or minimum. A second one, with other random starts and twice the effort, moved 5 of 58 random cases' barriers by over 0.1 eV: one down by 0.4 eV (53%), and four up by 8 to 14%. Another learned potential led DFT to a barrier over 0.1 eV lower in 2 of 27 (by 4 to 5%), and to such a deeper minimum in 1 of 28 (by 7% of its binding). Cells about twice as large moved 10 barriers by 0.05 eV on average (1.5% of their mean, but 45% of the smallest), and their binding energies by up to 7%, though the cases that depend most on the k-mesh weren't among them. In 4 cases VASP, on the same structures, differed by up to 0.02 eV in the barrier (at most 8%) and up to 0.13 eV in the binding energy (29% of that one)."], "members": [{"member": "no defect", "note": "A trap lies on the path, out of which the atom has to climb about 3.4 eV in r²SCAN+rVV10, more than the barrier from above. A negative barrier means that those single points put the top's structure under the landing's, so that they show no barrier at that structure. In r²SCAN+rVV10 the cell's moment is 3 μB at the upper landing and 1 at the top, so the barrier assumes that the spin changes freely on the way. The finer k-mesh moved r²SCAN+rVV10's barrier from 0.10 to -0.03 eV, so it probably depends on the cell's size too.", "r²SCAN+rVV10": -0.03, "HSE06+rVV10": -0.08, "rev-vdW-DF2": -0.24, "RPBE": -0.17}, {"member": "one Se vacancy in the upper face", "note": "A trap lies on the path, out of which the atom has to climb about 6.1 eV in r²SCAN+rVV10, more than the barrier from above. On the way from below the atom meets a trap, out of which it has to climb about 1.5 eV in r²SCAN+rVV10, more than the barrier from that side. In r²SCAN+rVV10 the cell's moment is 1 μB at the upper landing and 3 at the top, so the barrier assumes that the spin changes freely on the way. In r²SCAN+rVV10 the opening holds the atom 6.3 eV more tightly than the perfect sheet does, so getting away costs more than passing.", "r²SCAN+rVV10": 4.45, "HSE06+rVV10": 4.09, "rev-vdW-DF2": 3.99, "RPBE": 3.8}], "agreement": {"margin": 0.1, "all methods": {"on_each_member's_sign": {"agree": 1, "disagree": 0, "too_close_to_tell": 1}, "on_each_pair's_order": {"agree": 1, "disagree": 0}}, "HSE06+rVV10 against r²SCAN+rVV10": {"on_each_member's_sign": {"agree": 1, "disagree": 0, "too_close_to_tell": 1}, "on_each_pair's_order": {"agree": 1, "disagree": 0}, "mean_difference": -0.205, "mean_absolute_difference_as_percent_of_the_mean_size": 9.2, "mean_absolute_difference_in_changes_between_members_as_percent_of_their_mean_size": 6.9}, "rev-vdW-DF2 against r²SCAN+rVV10": {"on_each_member's_sign": {"agree": 1, "disagree": 0, "too_close_to_tell": 1}, "on_each_pair's_order": {"agree": 1, "disagree": 0}, "mean_difference": -0.335, "mean_absolute_difference_as_percent_of_the_mean_size": 15.0, "mean_absolute_difference_in_changes_between_members_as_percent_of_their_mean_size": 5.6}, "RPBE against r²SCAN+rVV10": {"on_each_member's_sign": {"agree": 1, "disagree": 0, "too_close_to_tell": 1}, "on_each_pair's_order": {"agree": 1, "disagree": 0}, "mean_difference": -0.395, "mean_absolute_difference_as_percent_of_the_mean_size": 17.6, "mean_absolute_difference_in_changes_between_members_as_percent_of_their_mean_size": 11.4}}}, {"quantity": "the atom's binding energy in the deepest minimum that was found at the opening with the sheet's atoms in their places, from the free atom (positive where it binds), in eV", "methods_and_checks": ["Plane-wave PAW DFT in our DFT code, on a neutral, free-standing sheet. r²SCAN+rVV10 (in TaS₂ and NbS₂, rev-vdW-DF2) relaxed the minima and paths, which the learned potential PET-MAD-S 1.6 proposed, and the other functionals are single points at its structures. The barriers are unchecked, as we found no measured one for a metal's passage through a known opening. Against related measurements, mostly on supported sheets or bulk crystals, r²SCAN+rVV10 missed two of our marks. Taking a top under the free atom's energy plus 0.3 eV as passable, it gave 4 of 5 reported outcomes (3 of them inferred with DFT's help), but not the only one that was blocked, Au at bilayer silica. For K on graphene it gave a binding 46% (0.46 eV) stronger, and a height just over 7% lower, than those on graphite, against marks of 25% and 7%. It met our marks on 6 bond lengths in graphene's holes (1.2% off on average; 4 are EXAFS fits of N-doped carbon powders) and on adatoms' sites and magnetism (5 of 6 right, but not Co's site). The search can miss a lower path or minimum. A second one, with other random starts and twice the effort, moved 5 of 58 random cases' barriers by over 0.1 eV: one down by 0.4 eV (53%), and four up by 8 to 14%. Another learned potential led DFT to a barrier over 0.1 eV lower in 2 of 27 (by 4 to 5%), and to such a deeper minimum in 1 of 28 (by 7% of its binding). Cells about twice as large moved 10 barriers by 0.05 eV on average (1.5% of their mean, but 45% of the smallest), and their binding energies by up to 7%, though the cases that depend most on the k-mesh weren't among them. In 4 cases VASP, on the same structures, differed by up to 0.02 eV in the barrier (at most 8%) and up to 0.13 eV in the binding energy (29% of that one)."], "members": [{"member": "no defect", "note": "The finer k-mesh moved r²SCAN+rVV10's barrier from 0.10 to -0.03 eV, so it probably depends on the cell's size too.", "r²SCAN+rVV10": 5.9, "HSE06+rVV10": 5.91, "rev-vdW-DF2": 5.93, "RPBE": 4.86}, {"member": "one Se vacancy in the upper face", "r²SCAN+rVV10": 7.87, "HSE06+rVV10": 7.77, "rev-vdW-DF2": 7.75, "RPBE": 6.85}], "agreement": {"margin": 0.1, "all methods": {"on_each_member's_sign": {"agree": 2, "disagree": 0}, "on_each_pair's_order": {"agree": 1, "disagree": 0}}, "HSE06+rVV10 against r²SCAN+rVV10": {"on_each_member's_sign": {"agree": 2, "disagree": 0}, "on_each_pair's_order": {"agree": 1, "disagree": 0}, "mean_difference": -0.045, "mean_absolute_difference_as_percent_of_the_mean_size": 0.8, "mean_absolute_difference_in_changes_between_members_as_percent_of_their_mean_size": 5.6}, "rev-vdW-DF2 against r²SCAN+rVV10": {"on_each_member's_sign": {"agree": 2, "disagree": 0}, "on_each_pair's_order": {"agree": 1, "disagree": 0}, "mean_difference": -0.045, "mean_absolute_difference_as_percent_of_the_mean_size": 1.1, "mean_absolute_difference_in_changes_between_members_as_percent_of_their_mean_size": 7.6}, "RPBE against r²SCAN+rVV10": {"on_each_member's_sign": {"agree": 2, "disagree": 0}, "on_each_pair's_order": {"agree": 1, "disagree": 0}, "mean_difference": -1.03, "mean_absolute_difference_as_percent_of_the_mean_size": 15.0, "mean_absolute_difference_in_changes_between_members_as_percent_of_their_mean_size": 1.0}}}]}